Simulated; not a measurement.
{"formula": "K3Hg2Cl2F5", "space_group": "I4/mmm", "property": "refractive index and optical absorption", "method": {"name": "r²SCAN by independent particles, moved to HSE06's gap, without excitons, local fields, phonons or spin–orbit coupling", "program": "dft", "known_error": "In our tests on 54 crystals with direct gaps over 1.2 eV, it missed the refractive index measured below the gap by 3% on average, while Abbe numbers were about a quarter too high, and absorption near the edge was often only half the measured."}, "notes": ["If p, d or f levels of Hg form a band edge, spin–orbit coupling mixes them, which can brighten a weak or forbidden transition, though not one that parity forbids, and can shrink the spread between polarisations.", "The onsets share the error of HSE06's gap. In our tests on 150 semiconductors to which it gave 1 to 4 eV, HSE06 missed the measured gap by 0.3 eV on average, and was up to about 1 eV too narrow in ionic ones.", "The remaining notes are on the crystal's structure and ground state.", "The gap of a halide in r²SCAN is typically 25 to 35% too narrow, by our tests."], "caution": "Some of these results are doubtful; see the notes after them.", "values": {"refractive_index_at_long_wavelengths": 1.64, "electronic_permittivity": 2.68, "refractive_index_at_589_nm": 1.67, "refractive_index_at_589_nm_by_polarisation": {"across c": 1.64, "along c": 1.72}, "birefringence_at_long_wavelengths": 0.075, "birefringence_at_589_nm": 0.082, "abbe_number": 30, "onset_of_direct_absorption_at_1_per_μm_eV": 4.4, "onset_above_band_gap_eV": 1.39, "onset_of_direct_absorption_at_10_per_μm_eV": 4.82, "direct_absorption_at_589_nm_per_μm": 0, "efficiency_of_an_ideal_solar_cell_0.5_μm_thick_by_direct_absorption_percent": 0.0}, "structure": {"cell": {"a": 4.602, "c": 23.669}, "sites": [["K", "2a", 0, 0, 0], ["K", "4e", 0, 0, 0.1637], ["Hg", "4e", 0, 0, 0.4058], ["Cl", "4e", 0, 0, 0.3], ["F", "2b", 0, 0, 0.5], ["F", "8g", 0, 0.5, 0.0864]], "relaxed_in": "r²SCAN", "starting_structure": "a calculated one from the Alexandria database"}, "ground_state": {"method": "r²SCAN", "program": "dft", "energy_above_hull_meV_per_atom": 20, "magnetic_order": "none"}, "notes_on_the_results": {"notes": ["Every transition is moved up by 0.97 eV, which makes the least direct gap 4.10 eV, as in HSE06. The band gap in HSE06 is 3.02 eV, and without phonons nothing is absorbed between the two.", "The transition across r²SCAN's least direct gap, at Γ, is weak: its Kane energy 2|p|²/m is 0.43 eV, as a mean over polarisations (0.64 across c and 0.00 along c). That is summed over the 2 transitions within about 0.03 eV of the lowest. The first transition at that point whose mean Kane energy is 1 eV or more lies 1.41 eV higher.", "Direct absorption that is under 1 per μm, but can still matter in a thick piece, begins at the least direct gap of 4.10 eV.", "Some polarisation reaches 1 per μm at 4.24 eV, and at 4.41 eV all of them do, a spread of 0.16 eV. By axis, it is first reached at 4.24 eV across c and 4.41 eV along c.", "Up to 11 eV, the mean ε₂, smoothed by 0.1 eV, has peaks of 0.73 at 4.9 eV, 2.5 at 5.7 eV, 1.4 at 8.7 eV and 2.3 at 10.1 eV.", "Sunlight (AM1.5G) offers 1.8 mA/cm² above the band gap of 3.02 eV, of which a film 500 nm thick on a mirror, with no reflection at its front, absorbs 0.0 by direct transitions. With only the radiative loss of a perfect absorber with that gap, a film's efficiency would be 0.0%. With so indirect a gap a real film also absorbs with a phonon's help, as silicon does, and could be far more efficient.", "Spin–orbit coupling, which is left out, narrows the least direct gap by 0.07 eV, and may move the onsets by as much."]}, "run_times": {"this_property": ["HSE06 single point with band energies (12 atoms, 49 k-points, bands at 5 k-points): 20 s on 16 vCPUs (Intel Xeon).", "r²SCAN single point with independent-particle optics (12 atoms, 72 k-points, 106 bands, k·p interpolation between the k-points): 47 s on 4 vCPUs (Intel Xeon).", "r²SCAN single point with independent-particle optics (12 atoms, 72 k-points, 1 k-point for the optics, 23 empty bands): 10 s on 4 vCPUs (Intel Xeon).", "Together these used 9.1 vCPU-minutes."]}}